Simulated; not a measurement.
{"formula": "PbSb2Te4", "space_group": "R-3m", "property": "Seebeck coefficient against doping and temperature", "of": {"carriers": "holes"}, "method": {"name": "Boltzmann equation at a constant relaxation time, on r²SCAN's bands with spin–orbit coupling and without rVV10", "program": "The DFT code and BoltzTraP2 26.3.1", "known_error": "In our tests on six undoped semimetals at 300 K, it had the wrong sign in four, and missed the measured coefficients by 9 to 177 μV/K. In later tests with the DFT code on ScAs and WSi₂, whose bands overlap by over 1 eV, it had the right signs, and missed their small coefficients by up to 7 μV/K. In our tests on 18 doped crystals with gaps under 1 eV in r²SCAN, it missed 76 measured coefficients by 24 μV/K in the median, and nine in ten by under 100. Our checks add no k-points between the lines that a note describes, so a value can occasionally be off by several times what they show, above all where many bands cross near an edge, as in a supercell. The valence and conduction bands come so close near the Fermi level that the interpolation may not follow them, which our checks wouldn't show. That can put the mean conductivities about 10% off, the first set's mean coefficients about 10% or 10 μV/K, whichever is more, and the other values perhaps further."}, "notes": ["Each mass is that of one parabolic band with as many holes and the same conductivity or Seebeck coefficient. Those are of the holes alone, and count the undoped crystal's own among them.", "The values without an axis are for grains of all orientations side by side.", "While one sign of carrier conducts, the coefficient depends on how the relaxation time changes with energy, and not on its length. The second set of values has scattering in proportion to the density of states, which in doped crystals missed measurements by more, nearly always falling short, and sometimes had the wrong sign.", "Doping only moves the Fermi level in the static crystal's bands, which is crude at 10²¹ per cm³. Phonon drag and polarons are left out, and whether the crystal can be so doped or so heated isn't calculated.", "The remaining notes are on the crystal's structure and ground state.", "Without spin–orbit coupling, the gap in r²SCAN+rVV10 of a compound of Pb, Bi or Po can be far wider than the real one, as it is in PbTe and Bi₂Te₃.", "With spin–orbit coupling a gap in r²SCAN+rVV10 is usually too narrow, so it needn't be nearer the real one than the gap without."], "caution": "Some of these results are doubtful; see the notes after them.", "structure": {"cell": {"a": 4.363, "c": 42.3}, "sites": [["Pb", "3a", 0, 0, 0], ["Sb", "6c", 0, 0, 0.4265], ["Te", "6c", 0, 0, 0.132], ["Te", "6c", 0, 0, 0.2862]], "relaxed_in": "r²SCAN+rVV10", "starting_structure": "a calculated one from the Materials Project"}, "values": {"net_doping_per_cm3": [1e+18, 1e+19, 1e+20, 1e+21], "seebeck_coefficient_microvolt_per_K": {"300 K": [145, 169, 114, 32], "600 K": [38, 204, 181, 68], "900 K": [20, 83, 217, 109]}, "seebeck_coefficient_with_scattering_by_density_of_states_microvolt_per_K": {"300 K": [null, null, 22, -14], "600 K": [-15, -21, null, -8], "900 K": [-18, -19, null, -1]}, "seebeck_coefficient_by_axis_microvolt_per_K": {"a": {"300 K": [null, 164, 107, 26], "600 K": [21, 187, 171, 59], "900 K": [4, 64, 203, 99]}, "c": {"300 K": [null, 247, 158, 49], "600 K": [276, 358, 235, 94], "900 K": [155, 231, 285, 140]}}, "conductivity_over_relaxation_time_1e18_per_ohm_m_s": {"300 K": [0.34, 1.6, 11, 61], "600 K": [1.2, 1.6, 9.7, 57], "900 K": [3.2, 3.3, 8.5, 53]}, "conductivity_over_relaxation_time_by_axis_1e18_per_ohm_m_s": {"a": {"300 K": [0.49, 2.2, 14, 69], "600 K": [1.7, 2.2, 12, 65], "900 K": [4.3, 4.4, 11, 60]}, "c": {"300 K": [null, 0.31, 4.0, 44], "600 K": [0.24, 0.48, 4.3, 42], "900 K": [1.0, 1.2, 4.4, 40]}}, "undoped_seebeck_coefficient_microvolt_per_K": {"300 K": -22, "600 K": 10, "900 K": 13}, "undoped_seebeck_coefficient_with_scattering_by_density_of_states_microvolt_per_K": {"300 K": -10, "600 K": -14, "900 K": -17}, "undoped_seebeck_coefficient_by_axis_microvolt_per_K": {"a": {"300 K": null, "600 K": -5, "900 K": -2}, "c": {"300 K": null, "600 K": 248, "900 K": 145}}, "undoped_conductivity_over_relaxation_time_1e18_per_ohm_m_s": {"300 K": 0.26, "600 K": 1.2, "900 K": 3.2}, "undoped_conductivity_over_relaxation_time_by_axis_1e18_per_ohm_m_s": {"a": {"300 K": null, "600 K": 1.7, "900 K": 4.3}, "c": {"300 K": null, "600 K": 0.22, "900 K": 1.0}}, "undoped_carriers_of_each_sign_per_cm3": {"300 K": 3.6e+17, "600 K": 4e+18, "900 K": 1.6e+19}, "fermi_level_below_the_valence_band_top_eV": {"300 K": [0.03, 0.11, 0.21, 0.42], "600 K": [-0.01, 0.04, 0.17, 0.4], "900 K": [-0.04, -0.02, 0.12, 0.37]}, "conductivity_mass_in_electron_masses": {"300 K": [0.11, 0.18, 0.26, 0.47], "600 K": [0.23, 0.24, 0.29, 0.49], "900 K": [0.32, 0.32, 0.35, 0.53]}, "seebeck_mass_in_electron_masses": {"300 K": [0.13, 0.34, 0.9, 1.1], "600 K": [0.54, 0.62, 0.89, 1.2], "900 K": [0.86, 0.88, 0.98, 1.3]}, "highest_power_factor_over_relaxation_time_1e10_W_per_m_K2_s": {"300 K": 14, "600 K": 35, "900 K": 63}, "doping_at_that_power_factor_per_cm3": {"300 K": 1e+20, "600 K": 2e+20, "900 K": 1e+21}, "seebeck_coefficient_at_that_power_factor_microvolt_per_K": {"300 K": 106, "600 K": 138, "900 K": 109}, "gap_of_these_bands_eV": 0.0}, "ground_state": {"method": "r²SCAN+rVV10", "program": "dft", "energy_above_hull_meV_per_atom": 7, "magnetic_order": "none"}, "notes_on_the_results": {"notes": ["The undoped crystal's own electrons and holes change the coefficient by 10 μV/K or more up to 10¹⁸ per cm³ at 300 K, up to 10¹⁹ at 600 K and up to 10²⁰ at 900 K, and the second set's often at heavier doping and lower temperature too. Those values hang on the gap, and on giving electrons and holes the same relaxation time. r²SCAN can close a real gap. HSE06 gives these bands a gap of 0.12 eV.", "The bands have next to no gap or overlap, against a gap of 0.49 eV without spin–orbit coupling. A narrow gap or an overlap can change much with the method, and these results with it.", "The sums count the calculated bands' states within 1.2 eV of the band edges, with BoltzTraP2's limit on the Fermi function's argument (fd._FD_XMAX) set to 60. For the second set, our script finds the mean squared velocity at each energy in bins of 0.005 meV, on up to eight randomly shifted k-meshes.", "BoltzTraP2 interpolated the bands from 1,983 k-points that symmetry leaves distinct, and misses further points near the edges by about 1 meV. The crystal's lattice planes lie up to 14.1 Å apart, so each k-point near a band edge was put on a line of 16 across the zone, at right angles to those planes. As a check, the sums were repeated with lines of half as many, and with a Fourier series that is smoother from one line to the next, and on a coarser mesh of the interpolated bands, each time with other random shifts. That changes the given tables of Seebeck coefficients and conductivities by 5% or less, with a coefficient's size taken as at least 86 μV/K and at most 500. Any that it changes by over 5%, or doesn't give, is null, as is an axis's coefficient wherever its conductivity is. So is any mass or power factor that rests on one, or itself changes by over 10%, or whose best doping isn't settled.", "The undoped values hang on the gap, and the coefficient above all on the assumption that electrons and holes have the same relaxation time. At 600 and 900 K the two sets disagree even in its sign, so the bands alone don't settle it.", "The highest power factor is sought among the dopings of 10¹⁷ to 10²¹ per cm³ that give the coefficient the carriers' own sign, and leave the Fermi level within 0.5 eV of the gap. At 900 K it is still rising at one of those limits."]}, "run_times": {"this_property": ["r²SCAN single point, 2 runs (7 atoms): 6 s (49 k-points) and 10 s (196 k-points) on 4 vCPUs (AMD EPYC).", "r²SCAN single point with band energies, 2 runs (7 atoms, 98 k-points): 12 s (bands at 43 k-points) and 20 s (bands at 89 k-points) on 4 vCPUs (AMD EPYC).", "r²SCAN+SOC single point with band energies, 4 runs (7 atoms, 100 k-points): from 7 s (bands at 24 k-points) to 25 s (bands at 78 k-points) on 16 vCPUs (AMD EPYC), summing to 81 s.", "r²SCAN+SOC single point with band energies, 7 runs (7 atoms, 100 k-points): from 31 s to 1.9 min (both of those: bands at 247 k-points) on 16 vCPUs (Intel Xeon), summing to 7.3 min.", "BoltzTraP2, band interpolation and Boltzmann transport, 4 runs (7 atoms, 8 bands): from 33 s (1,003 irreducible k-points) to 75 s (1,983 irreducible k-points) on 4 vCPUs (AMD EPYC), summing to 3.5 min.", "Together these used 2.6 vCPU-hours."]}}